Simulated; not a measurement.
{"material": "amorphous SiO₂/largely crystalline HfO₂ with an oxide layer of 75% Be and 25% Ta", "family": "dipole layers between amorphous silica and largely crystalline hafnia", "design": {"dopant": "Be", "codopant": "Ta", "share": 25}, "added_cations_1e14_per_cm2": {"Be": 5.44, "Ta": 1.81}, "method": "Learned potentials made this structure. NEP89 quenched the two films, and PET-MAD relaxed them, and then, with every mass set to 25 u, melted the middle of the stack at 5000 K, held it at 3200 K for 4.5 ps, cooled it to 1400 K in 9 ps and then to 100 K, and relaxed it. r²SCAN at 500 eV (PAW, Γ point, dipole correction) then relaxed it for up to 12 steps, towards 0.12 eV/Å. Atoms tagged 0 stayed where the potentials put them, and those tagged 2 moved as one body. The undoped stacks' and crystalline oxides' values were calculated beforehand in the DFT code, with the same PAW files. A threshold shift is the vacuum step of a blank, which is the same stack with a layer of HfO₂, less this stack's.", "check_against_measurements": "This method missed its check: for six elements, differences between mean shifts were 0.32 V off, where 0.25 was allowed and predicting no change gives 0.44. That supports a large change's direction, and not its size. The other quantities are unchecked. No measured shift was compared for Be.", "limits": "There is no silicon channel, gate metal or fixed charge, and the layer was put at the interface by hand. The potentials have no explicit long-range electrostatics. PET-MAD's energies favour large dipoles more than r²SCAN's do, so it probably exaggerates differences between layers. The slab's free faces can set its gap. The melt's height is fixed by an assumed volume for each oxide, which the added thickness mostly repeats.", "note": "This is one small glass. Its step scatters from glass to glass by 0.6 to 1.2 V, depending on the layer, so only the mean of many is a prediction. A state's shares are as the DFT code divides it among the atoms, and another division would give other shares.", "zero_of_the_shifts": "The blank only adds HfO₂ to HfO₂, which should shift nothing, yet its vacuum step lies 0.26 ± 0.05 V from that of the stack with no layer, for an unknown cause. So the zero of these shifts is unsure by about that much, and those from the blank were mostly more negative than the measured ones.", "threshold_shift_of_all_cells_V": {"mean": 0.172, "standard_error": 0.075, "cells": 128, "mean_from_the_stack_with_no_layer": 0.437}, "r2SCAN": {"vacuum_step_hafnia_less_silica_eV": -1.118, "slab_gap_eV": 3.999, "highest_filled_state_shares": {"O": 0.96, "Si": 0.0, "Hf": 0.04, "Ta": 0.0, "Be": 0.0}, "lowest_empty_state_shares": {"O": 0.36, "Si": 0.0, "Hf": 0.28, "Ta": 0.34, "Be": 0.0}, "threshold_shift_V": -0.49, "largest_force_left_eV_per_angstrom": 0.105, "dopants": {"Be": {"effective_coordination_number": 3.13, "oxygen_bond_angstrom": 1.579, "share_of_its_oxygens_on_Si": 0.69, "share_of_its_oxygens_on_Hf": 0.44}, "Ta": {"effective_coordination_number": 5.33, "oxygen_bond_angstrom": 1.966, "share_of_its_oxygens_on_Si": 0.25, "share_of_its_oxygens_on_Hf": 0.92}}, "Si_O_Si_bridges": 39, "oxygens_on_one_Si": 18, "O_O_bonds": 0}, "structure_from_the_learned_potentials": {"cell_angstrom": [10.5, 10.5, 28.0], "elements": "O O O Si O Si O Si O O O Si Si O Si O Si O O Si O O O Si Si O O O Si Si O Si O Si O Si O Si O Si O O Si O Si O O O O Si O O O O O O O O O O Si O Si O Si O O O O O Si O Hf Hf O Hf O O O O O O Hf O Hf Hf O Hf O Hf O O O O O Hf Hf Hf O O Hf O Hf O O O O Hf Hf O O O Hf O O O Hf O O Hf O O O Hf O O O O O O Hf O Hf O O O Hf O O Hf O O Hf O O Ta Ta Be Be O O O O O Be O Be O O Be O O Be", "tags": "1110100110100011111010010000001110010101011001001011010100111100100011102221121221221211112211121112121211212121221211222122212121112122121212211111111111111111111", "positions_angstrom": [[2.853, 5.579, 9.912], [2.877, 4.178, 12.189], [4.657, 0.46, 9.841], [3.048, 6.274, 8.436], [5.835, 6.121, 9.865], [3.704, 4.766, 5.971], [3.866, 1.414, 7.481], [2.257, 3.858, 13.64], [0.669, 8.461, 12.064], [5.513, 8.206, 5.356], [6.696, 5.131, 12.023], [8.765, 9.824, 6.289], [5.03, 0.634, 8.298], [2.208, 0.648, 5.532], [3.515, 0.043, 13.35], [6.641, 10.322, 11.618], [5.67, 7.4, 8.939], [8.563, 8.406, 11.258], [8.432, 1.488, 9.889], [8.962, 6.721, 6.48], [4.124, 0.403, 14.778], [8.94, 5.704, 7.76], [10.147, 10.12, 5.444], [10.386, 0.043, 16.456], [7.987, 1.631, 8.276], [7.657, 6.452, 5.51], [0.04, 3.918, 8.917], [5.44, 9.821, 7.407], [5.764, 9.775, 5.8], [8.961, 4.293, 8.556], [1.883, 7.951, 14.364], [7.001, 8.826, 11.18], [0.608, 1.465, 8.75], [3.611, 1.467, 5.881], [2.461, 5.691, 5.368], [6.15, 6.375, 12.896], [8.666, 0.412, 7.479], [9.094, 1.558, 11.393], [1.766, 6.825, 7.615], [0.953, 10.403, 9.036], [6.324, 6.992, 7.554], [7.775, 4.335, 9.753], [3.316, 4.182, 10.629], [6.371, 1.542, 8.348], [6.106, 6.777, 5.948], [9.612, 0.093, 12.108], [8.414, 3.063, 7.626], [5.112, 5.533, 5.545], [2.153, 10.379, 10.077], [1.471, 6.856, 6.006], [6.402, 8.625, 9.669], [10.25, 9.582, 9.739], [4.819, 0.511, 5.204], [1.623, 5.206, 14.365], [8.879, 8.308, 6.885], [4.946, 3.851, 10.469], [3.632, 4.993, 7.592], [3.628, 3.132, 5.559], [3.613, 8.963, 12.949], [10.483, 2.413, 11.132], [9.995, 9.174, 11.28], [6.244, 7.79, 12.15], [1.202, 9.896, 5.951], [1.726, 8.403, 5.471], [6.36, 4.758, 10.485], [1.096, 9.805, 7.555], [4.09, 7.516, 8.635], [7.354, 10.024, 5.472], [7.03, 6.583, 14.271], [2.372, 2.988, 9.989], [0.77, 2.719, 9.738], [10.402, 6.494, 5.738], [4.055, 9.395, 22.362], [9.311, 9.39, 22.374], [5.201, 0.642, 22.796], [2.315, 9.399, 18.516], [3.966, 9.338, 17.575], [0.275, 2.39, 20.977], [4.052, 0.885, 12.042], [5.527, 5.894, 20.977], [5.197, 4.145, 22.791], [10.043, 1.536, 17.112], [4.051, 5.891, 22.361], [8.057, 2.39, 20.791], [5.169, 10.488, 16.476], [1.392, 0.642, 21.259], [6.522, 4.242, 19.202], [0.304, 6.859, 14.908], [9.099, 3.246, 15.553], [7.703, 5.797, 18.497], [0.278, 9.392, 20.978], [8.052, 5.894, 20.79], [1.739, 0.779, 19.118], [9.335, 4.456, 18.536], [1.487, 4.174, 19.179], [1.387, 7.641, 21.255], [5.801, 3.04, 17.626], [2.556, 2.538, 18.483], [6.875, 7.584, 19.15], [2.761, 0.647, 22.734], [7.61, 8.515, 15.484], [10.454, 7.636, 22.789], [0.392, 5.888, 18.648], [5.197, 7.642, 22.792], [1.279, 2.606, 13.782], [7.088, 1.741, 18.467], [8.015, 0.642, 22.752], [3.949, 7.651, 14.542], [4.052, 2.391, 22.363], [3.571, 6.411, 16.102], [2.8, 5.888, 20.772], [5.533, 8.699, 15.233], [1.388, 4.14, 21.256], [2.806, 9.403, 20.774], [4.278, 1.566, 17.813], [5.532, 9.395, 20.982], [8.914, 2.122, 18.867], [9.376, 7.219, 18.756], [2.758, 4.143, 22.73], [9.309, 2.388, 22.373], [0.272, 5.889, 20.973], [1.512, 7.621, 19.091], [8.012, 7.642, 22.747], [6.643, 4.142, 21.273], [10.454, 4.139, 22.791], [6.286, 1.79, 15.985], [2.805, 2.39, 20.773], [9.511, 5.535, 14.291], [2.758, 7.644, 22.724], [9.238, 0.269, 19.163], [8.33, 9.016, 18.633], [0.938, 5.974, 16.707], [9.306, 5.888, 22.372], [8.133, 6.735, 16.519], [8.011, 4.141, 22.747], [8.061, 9.4, 20.791], [7.785, 2.014, 14.562], [10.458, 0.639, 22.794], [9.3, 9.381, 16.794], [6.647, 0.643, 21.276], [1.434, 3.199, 16.764], [5.531, 2.392, 20.983], [6.642, 7.643, 21.274], [1.297, 9.924, 16.875], [6.889, 9.527, 17.208], [2.7, 4.778, 16.184], [7.939, 5.057, 15.209], [10.452, 2.834, 16.288], [3.312, 0.574, 10.614], [7.87, 10.382, 14.506], [3.839, 4.046, 17.58], [9.451, 8.382, 14.407], [6.922, 3.83, 14.287], [10.34, 0.46, 14.826], [0.99, 1.142, 13.914], [4.618, 6.242, 13.382], [1.792, 8.891, 13.034], [1.88, 0.062, 13.323], [3.452, 3.723, 14.801], [9.318, 9.946, 13.992], [6.936, 4.589, 16.848], [8.224, 2.15, 12.599], [5.385, 0.495, 11.244]]}, "structure_after_r2SCAN": {"cell_angstrom": [10.5, 10.5, 28.0], "elements": "O O O Si O Si O Si O O O Si Si O Si O Si O O Si O O O Si Si O O O Si Si O Si O Si O Si O Si O Si O O Si O Si O O O O Si O O O O O O O O O O Si O Si O Si O O O O O Si O Hf Hf O Hf O O O O O O Hf O Hf Hf O Hf O Hf O O O O O Hf Hf Hf O O Hf O Hf O O O O Hf Hf O O O Hf O O O Hf O O Hf O O O Hf O O O O O O Hf O Hf O O O Hf O O Hf O O Hf O O Ta Ta Be Be O O O O O Be O Be O O Be O O Be", "tags": "1110100110100011111010010000001110010101011001001011010100111100100011102221121221221211112211121112121211212121221211222122212121112122121212211111111111111111111", "positions_angstrom": [[2.845, 5.585, 9.906], [2.934, 4.232, 12.168], [4.64, 0.444, 9.828], [3.048, 6.274, 8.436], [5.838, 6.131, 9.837], [3.704, 4.766, 5.971], [3.866, 1.414, 7.481], [2.282, 3.974, 13.614], [0.642, 8.467, 12.033], [5.513, 8.206, 5.356], [6.655, 5.202, 11.992], [8.765, 9.824, 6.289], [5.03, 0.634, 8.298], [2.208, 0.648, 5.532], [3.443, 0.143, 13.291], [6.639, 10.372, 11.562], [5.668, 7.414, 8.926], [8.53, 8.419, 11.227], [8.439, 1.498, 9.875], [8.962, 6.721, 6.48], [4.009, 0.511, 14.731], [8.94, 5.704, 7.76], [10.147, 10.12, 5.444], [10.321, 0.21, 16.342], [7.987, 1.631, 8.276], [7.657, 6.452, 5.51], [0.04, 3.918, 8.917], [5.44, 9.821, 7.407], [5.764, 9.775, 5.8], [8.961, 4.293, 8.556], [1.849, 8.081, 14.33], [6.976, 8.871, 11.123], [0.63, 1.481, 8.712], [3.611, 1.467, 5.881], [2.461, 5.691, 5.368], [6.092, 6.46, 12.836], [8.666, 0.412, 7.479], [9.095, 1.584, 11.369], [1.766, 6.825, 7.615], [0.951, 10.42, 9.027], [6.324, 6.992, 7.554], [7.784, 4.339, 9.758], [3.335, 4.192, 10.607], [6.371, 1.542, 8.348], [6.106, 6.777, 5.948], [9.555, 0.103, 12.099], [8.414, 3.063, 7.626], [5.112, 5.533, 5.545], [2.137, 10.396, 10.081], [1.471, 6.856, 6.006], [6.414, 8.657, 9.607], [10.228, 9.626, 9.733], [4.819, 0.511, 5.204], [1.605, 5.335, 14.279], [8.879, 8.308, 6.885], [4.957, 3.853, 10.426], [3.632, 4.993, 7.592], [3.628, 3.132, 5.559], [3.555, 9.068, 12.874], [10.516, 2.374, 11.112], [9.96, 9.182, 11.261], [6.156, 7.859, 12.057], [1.202, 9.896, 5.951], [1.726, 8.403, 5.471], [6.359, 4.775, 10.464], [1.096, 9.805, 7.555], [4.09, 7.516, 8.635], [7.354, 10.024, 5.472], [7.008, 6.716, 14.17], [2.386, 2.992, 9.985], [0.789, 2.72, 9.718], [10.402, 6.494, 5.738], [3.884, 9.579, 22.216], [9.141, 9.574, 22.228], [5.031, 0.826, 22.65], [2.222, 9.57, 18.398], [3.91, 9.52, 17.524], [0.105, 2.574, 20.831], [4.037, 0.972, 12.004], [5.356, 6.078, 20.831], [5.027, 4.328, 22.645], [9.977, 1.691, 17.012], [3.88, 6.075, 22.215], [7.887, 2.574, 20.645], [5.103, 10.655, 16.406], [1.222, 0.826, 21.113], [6.375, 4.433, 19.054], [0.221, 7.021, 14.776], [9.05, 3.431, 15.505], [7.565, 5.99, 18.358], [0.108, 9.576, 20.833], [7.882, 6.077, 20.644], [1.622, 0.949, 18.976], [9.196, 4.648, 18.416], [1.328, 4.343, 19.04], [1.217, 7.824, 21.109], [5.688, 3.251, 17.469], [2.454, 2.71, 18.367], [6.748, 7.773, 19.001], [2.591, 0.83, 22.588], [7.56, 8.682, 15.378], [10.284, 7.82, 22.643], [0.266, 6.075, 18.519], [5.026, 7.826, 22.646], [1.312, 2.716, 13.743], [7.001, 1.961, 18.29], [7.845, 0.826, 22.606], [3.915, 7.779, 14.488], [3.881, 2.575, 22.218], [3.534, 6.594, 16.07], [2.63, 6.072, 20.626], [5.486, 8.846, 15.145], [1.218, 4.324, 21.11], [2.636, 9.587, 20.628], [4.194, 1.757, 17.687], [5.362, 9.579, 20.836], [8.813, 2.323, 18.755], [9.246, 7.399, 18.655], [2.587, 4.327, 22.584], [9.139, 2.571, 22.228], [0.102, 6.073, 20.828], [1.37, 7.811, 18.95], [7.842, 7.826, 22.601], [6.472, 4.326, 21.127], [10.284, 4.323, 22.645], [6.206, 1.949, 15.855], [2.634, 2.574, 20.627], [9.478, 5.677, 14.129], [2.588, 7.828, 22.578], [9.114, 0.473, 19.071], [8.239, 9.201, 18.533], [0.856, 6.155, 16.586], [9.136, 6.072, 22.227], [8.164, 6.878, 16.374], [7.841, 4.325, 22.601], [7.891, 9.584, 20.645], [7.75, 2.162, 14.51], [10.288, 0.823, 22.648], [9.235, 9.559, 16.698], [6.476, 0.827, 21.13], [1.36, 3.365, 16.66], [5.361, 2.576, 20.837], [6.471, 7.827, 21.128], [1.242, 10.091, 16.728], [6.823, 9.699, 17.097], [2.616, 4.988, 16.127], [7.926, 5.197, 15.1], [10.405, 2.988, 16.205], [3.3, 0.607, 10.59], [7.796, 10.53, 14.406], [3.725, 4.242, 17.54], [9.404, 8.56, 14.292], [6.903, 3.956, 14.188], [10.258, 0.646, 14.72], [0.956, 1.268, 13.84], [4.571, 6.34, 13.354], [1.76, 8.975, 12.983], [1.808, 0.16, 13.23], [3.445, 3.898, 14.802], [9.246, 10.122, 13.846], [6.794, 4.824, 16.695], [8.245, 2.233, 12.55], [5.364, 0.532, 11.225]]}, "run_times": ["melt and quench of 2 cells with the learned potential PET-MAD, 64 runs (163 atoms): 3,108 to 7,064 s each on 4 vCPUs (AMD EPYC).", "r²SCAN relaxation, 128 runs (163 atoms): 104 to 1,560 s each on 16 vCPUs (AMD EPYC, Intel Xeon).", "HSE06 single point, 4 runs (163 atoms): 369 to 661 s each on 16 vCPUs (AMD EPYC, Intel Xeon)."]}